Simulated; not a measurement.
{"film": "amorphous Si₂N₂O", "gas": "H₂O", "bond": "Si–N", "reaction": "Si–N + H₂O → Si–OH + H–N", "method": "Plane-wave PAW DFT in VASP 6.6.1, at Γ, in fixed periodic cells with one molecule and no spin. The learned potential PET-MAD, with D3(BJ), proposed paths from each bond's roomiest sides, chose the bonds that DFT repeats, and chose the optimiser's steps. r²SCAN+rVV10 converged every minimum and saddle on its own forces at 400 eV, and relaxed down both sides of each saddle. Vibrations, and the energies that an outcome or a doubt quotes, are also at those settings. The other energies are single points at those structures, at 600 eV and with harder PAW datasets for most non-metals, in r²SCAN+rVV10, r²SCAN, rev-vdW-DF2 and PBE0-D3(BJ), of which the last three may prefer other structures. The top and the products were also tried as a triplet and with opposed spins, in r²SCAN+rVV10.", "cells": "The film is modelled by 6 periodic cells, with no surface, which were chosen from 32 for a low energy, a wide gap and few dangling bonds. First the learned potential PET-MAD-S 1.6 quenched 1 from the melt at a median of about 60 K/ps, with springs to keep hot anions from pairing; learned NEP potentials quenched 5 from the melt at a median of about 4 K/ps and a chosen density, with springs against gas molecules, and the learned PET-MAD-S 1.6 annealed those. r²SCAN, in an earlier build of our DFT code, then aged each by keeping whichever of over 100 local disturbances lowered it, and r²SCAN+rVV10 relaxed it to zero stress. This record uses 3 of them, with their atoms relaxed again in VASP.", "atoms_in_a_cell": {"N": 44, "O": 22, "Si": 44}, "check_against_measurements": "These reactions missed our check against the literature, which is thin, and covers only H₂O and H₂ at Si–O, Ge–O, Si–Si and Si–N. With zero-point energies, r²SCAN+rVV10's lowest energies of reaction were 0.5 to 1.6 eV under four measured enthalpies, in silica, a sodium silicate and amorphous silicon, with one sign right. That mean error of 1.1 eV, or 530% of their size, misses both our first mark of 35% and the looser 0.3 eV that replaced it. Looking afterwards, we found each measured value between our lowest and typical ones, so these quickly made cells' most strained bonds are probably weaker than those that such measurements see. Only two of three measured orders were right, as H₂ came out harder to free from silicon than from its nitride. Two barriers met their mark of 25% on average, which says little: H₂'s release from silicon was 36% too high, and SiO₂'s typical barrier for H₂O matched a value that a model only extrapolates from the growth of cracks.", "known_errors": "In 14 such reactions of small molecules, all four functionals put the top too low against CCSD(T), by 0.16 to 0.23 eV on average (12 to 18%). So their agreement doesn't bound the error, and a rate may be 10³ to 10⁴ times too high at 25 °C, though tunnelling would raise the true one. Their energies of reaction were 0.03 to 0.05 eV off (4 to 8%). At 26 bonds in films, none of them a sulphide or selenide, our second DFT code agreed in r²SCAN+rVV10 to about 0.01 eV (1 to 2%). So did a 2×2×2 mesh, but for In₂O₃ and silicon's Si–Si, where it was 0.05 to 0.08 eV higher (3 to 13%). The search can miss the molecule's lowest pose near a bond, which leaves a barrier too low. The rest is by the learned potential. In a cell twice as wide, tops moved by 0.05 eV on average (3%) and products by 0.08 eV (13%), mostly down. The choice of random bonds leaves a typical value unsure by about 0.2 eV (11% of a top, and 27% of an energy of reaction), and a lowest value depends on these cells' few most strained bonds. In eight cases of silicon's compounds with no metal, a search with twice the effort moved no lowest or median top or energy of reaction by over 0.07 eV (7% of their mean size).", "definitions": "The molecule H–Y splits across one of the film's bonds M–X, to give M–Y and X–H. Here M is Si, X is N, and Y is the molecule's O. Energies over the free gas include the strain of making room in a cell of fixed volume, which a surface would spare, and which can outweigh the bonds' own energies in a dense film or for a large molecule. The molecule reacts alone, inside the film. A second molecule, a surface, a charge or a radical can lower the barrier greatly. Other reactions, as where H goes to an atom that isn't bonded to M, weren't searched, and may be easier or end lower. These products too may lie lower once they have moved further apart. The top is the path's highest saddle, and the barrier counts from the lowest minimum found before it, which is usually the intact molecule near the bond or bound to M. Its way through the film to that minimum isn't included, and may be the slower step. The potential also proposed other forms of the molecule and of the products near the path's two ends, and the ways between those and the path weren't followed. The energy of reaction is that of the products' lowest form found. Where the film relaxed lower once the gas was taken away, energies count from that. Rates are for one bond, by harmonic transition-state theory, with no tunnelling or back reaction. Only the molecule, M, X and X's own H vibrate, none more softly than 60 cm⁻¹. A prefactor goes with the barrier as given, and so holds the zero-point term. The rate at 1 bar is the rate once there times the chance that a molecule is there, in equilibrium with an ideal gas, and free energies have each gas at 1 bar. The film needn't last at these temperatures.", "search": "The cells have 396 such bonds. The potential searched 24 at random, and 24 more whose tops or products were their cell's lowest in a quicker look at the rest. At the random ones it found a saddle at 21, other bonds reacting too or instead at 2 and products that didn't last at 1. Those counts aren't DFT's.", "summary_eV": {"the lowest top over the free gas": {"r²SCAN+rVV10": -0.06, "r²SCAN": 0.17, "rev-vdW-DF2": 0.13, "PBE0-D3(BJ)": -0.03}, "the barrier at the bond with the lowest top": {"r²SCAN+rVV10": 0.41, "r²SCAN": 0.4, "rev-vdW-DF2": 0.5, "PBE0-D3(BJ)": 0.38}, "the lowest energy of reaction": {"r²SCAN+rVV10": -1.98, "r²SCAN": -1.75, "rev-vdW-DF2": -1.6, "PBE0-D3(BJ)": -1.98}, "a typical top over the free gas": {"r²SCAN+rVV10": 2.29, "r²SCAN": 2.55, "rev-vdW-DF2": 2.4, "PBE0-D3(BJ)": 2.29, "note": "It's over 3 bonds. M and X stay bonded at 2 of them."}, "a typical barrier": {"r²SCAN+rVV10": 2.37, "r²SCAN": 2.36, "rev-vdW-DF2": 2.34, "PBE0-D3(BJ)": 2.33, "note": "It's over 3 bonds. M and X stay bonded at 2 of them."}, "a typical energy of reaction": {"r²SCAN+rVV10": 0.81, "r²SCAN": 1.07, "rev-vdW-DF2": 0.98, "PBE0-D3(BJ)": 0.83, "note": "It's over 3 bonds. M and X stay bonded at 2 of them."}}, "methods_agree_on": {"the sign of the lowest energy of reaction": true, "the sign of a typical energy of reaction": true, "the order of the bonds' tops": false, "the order of their energies of reaction": true}, "bonds": [{"cell": 1, "atoms_M_and_X": [80, 40], "chosen_for": "being typical", "outcome": "The path has one saddle. The barrier counts from another minimum of the molecule's, which lies 0.30 eV under the path's start. The molecule rests on another atom than M, and the barrier includes its move from there, where it may split more easily. M and X stay bonded in the products.", "over_the_free_gas_and_the_bare_film_eV": {"before the top": {"r²SCAN+rVV10": 0.12, "r²SCAN": 0.37, "rev-vdW-DF2": 0.28, "PBE0-D3(BJ)": 0.14}, "top": {"r²SCAN+rVV10": 2.46, "r²SCAN": 2.73, "rev-vdW-DF2": 2.46, "PBE0-D3(BJ)": 2.55}, "products": {"r²SCAN+rVV10": 0.57, "r²SCAN": 0.84, "rev-vdW-DF2": 0.6, "PBE0-D3(BJ)": 0.65}}, "barrier_eV": {"r²SCAN+rVV10": 2.35, "r²SCAN": 2.36, "rev-vdW-DF2": 2.18, "PBE0-D3(BJ)": 2.42}, "r²SCAN+rVV10": {"zero-point_energies_to_add_eV": {"before the top": 0.09, "top": 0.0, "products": 0.14}, "top's_imaginary_wavenumber_with_the_rest_of_the_film_held_per_cm": 1458, "bare_film": {"M's_neighbours_Å": "O 1.65, N 1.74, N 1.75, N 1.75", "X's_neighbours_Å": "Si 1.75, Si 1.76, Si 1.85", "angles_at_X_from_M_degrees": [87, 134], "distances_Å": {"M–X": 1.75}, "Bader_charges": {"M": 3.13, "X": -2.26}, "gap_at_Γ_eV": {"r²SCAN+rVV10": 4.11, "PBE0-D3(BJ)": 5.91}}, "before the top": {"distances_Å": {"M–X": 1.75, "M–Y": 4.13, "Y–H": 1.09, "X–H": 4.34}, "Bader_charges": {"M": 3.13, "X": -2.26, "Y": -1.46, "H": 0.61}, "Y's_neighbours_Å": "H 1.00, H 1.09, Si 1.74", "other_bonds_changed": {"made": {"Si–O(Y)": 1}}, "gap_at_Γ_eV": {"r²SCAN+rVV10": 4.12, "PBE0-D3(BJ)": 5.92}}, "top": {"distances_Å": {"M–X": 1.92, "M–Y": 1.84, "Y–H": 1.27, "X–H": 1.31}, "Bader_charges": {"M": 3.14, "X": -2.11, "Y": -1.38, "H": 0.52}, "gap_at_Γ_eV": {"r²SCAN+rVV10": 4.05, "PBE0-D3(BJ)": 5.83}}, "products": {"distances_Å": {"M–X": 1.9, "M–Y": 1.85, "Y–H": 2.53, "X–H": 1.04}, "Bader_charges": {"M": 3.14, "X": -1.96, "Y": -1.48, "H": 0.44}, "Y's_neighbours_Å": "H 0.97, Si 1.83, Si 1.85", "other_bonds_changed": {"made": {"Si–O(Y)": 1}}, "gap_at_Γ_eV": {"r²SCAN+rVV10": 4.06, "PBE0-D3(BJ)": 5.85}}, "atoms_about_M_at_the_top_Å": "Si(M) 0.00 0.00 0.00; O -0.29 -0.63 -1.57; N -1.22 0.96 0.84; N -0.14 -1.54 0.94; H(H) 1.69 0.32 -0.62; O(Y) 0.92 1.28 -0.94; N(X) 1.81 -0.01 0.64; H 0.61 1.57 -1.82; Si 1.35 -1.42 1.73; Si -1.40 0.23 -2.38; O -2.55 0.04 -1.27; O 0.16 3.33 0.60; Si 3.12 1.28 0.44; O 2.43 -1.13 -2.29; N -0.97 1.88 -2.97; O 1.46 -0.84 3.27; N 2.83 2.88 -0.19; O 4.26 0.57 -0.54; N 4.21 1.20 1.77", "rates": {"25 °C": {"log10_prefactor_per_s": 14.3, "log10_rate_once_there_per_s": -25.4, "log10_rate_at_1_bar_per_s": -36.7, "its_range_over_the_methods": [-41.2, -36.7], "free_energy_of_reaction_eV": 1.17}, "400 °C": {"log10_prefactor_per_s": 13.9, "log10_rate_once_there_per_s": -3.6, "log10_rate_at_1_bar_per_s": -13.7, "its_range_over_the_methods": [-15.7, -13.7], "free_energy_of_reaction_eV": 1.83}, "900 °C": {"log10_prefactor_per_s": 13.9, "log10_rate_once_there_per_s": 3.8, "log10_rate_at_1_bar_per_s": -5.7, "its_range_over_the_methods": [-6.9, -5.7], "free_energy_of_reaction_eV": 2.67}}}}, {"cell": 1, "atoms_M_and_X": [110, 18], "chosen_for": "being typical", "outcome": "The path has one saddle. The barrier counts from another minimum of the molecule's, which lies 1.61 eV under the path's start. The products' lowest form is 0.63 eV under the path's own end. M and X stay bonded in the products.", "over_the_free_gas_and_the_bare_film_eV": {"before the top": {"r²SCAN+rVV10": -0.38, "r²SCAN": -0.1, "rev-vdW-DF2": -0.23, "PBE0-D3(BJ)": -0.29}, "top": {"r²SCAN+rVV10": 2.06, "r²SCAN": 2.32, "rev-vdW-DF2": 2.13, "PBE0-D3(BJ)": 2.04}, "products": {"r²SCAN+rVV10": 1.1, "r²SCAN": 1.35, "rev-vdW-DF2": 1.27, "PBE0-D3(BJ)": 1.09}}, "barrier_eV": {"r²SCAN+rVV10": 2.44, "r²SCAN": 2.42, "rev-vdW-DF2": 2.36, "PBE0-D3(BJ)": 2.33}, "r²SCAN+rVV10": {"zero-point_energies_to_add_eV": {"before the top": 0.11, "top": 0.0, "products": 0.15}, "top's_imaginary_wavenumber_with_the_rest_of_the_film_held_per_cm": 1130, "bare_film": {"M's_neighbours_Å": "N 1.69, N 1.74, N 1.75, N 1.83", "X's_neighbours_Å": "Si 1.75, Si 1.80, Si 1.83", "angles_at_X_from_M_degrees": [109, 121], "distances_Å": {"M–X": 1.75}, "Bader_charges": {"M": 3.07, "X": -2.27}, "gap_at_Γ_eV": {"r²SCAN+rVV10": 4.11, "PBE0-D3(BJ)": 5.91}}, "before the top": {"distances_Å": {"M–X": 1.75, "M–Y": 3.92, "Y–H": 0.97, "X–H": 3.14}, "Bader_charges": {"M": 3.07, "X": -2.27, "Y": -1.28, "H": 0.61}, "Y's_neighbours_Å": "H 0.97, H 0.97", "gap_at_Γ_eV": {"r²SCAN+rVV10": 4.21, "PBE0-D3(BJ)": 6.0}}, "top": {"distances_Å": {"M–X": 1.94, "M–Y": 1.82, "Y–H": 1.22, "X–H": 1.3}, "Bader_charges": {"M": 3.11, "X": -2.16, "Y": -1.38, "H": 0.57}, "gap_at_Γ_eV": {"r²SCAN+rVV10": 3.93, "PBE0-D3(BJ)": 5.73}}, "products": {"distances_Å": {"M–X": 1.99, "M–Y": 1.64, "Y–H": 3.25, "X–H": 1.03}, "Bader_charges": {"M": 3.12, "X": -1.96, "Y": -1.43, "H": 0.45}, "Y's_neighbours_Å": "H 0.96, Si 1.64", "gap_at_Γ_eV": {"r²SCAN+rVV10": 3.84, "PBE0-D3(BJ)": 5.63}}, "atoms_about_M_at_the_top_Å": "Si(M) 0.00 0.00 0.00; N 0.77 0.88 -1.23; N 0.45 0.81 1.54; O(Y) -0.69 -1.46 -0.82; N -1.70 0.03 0.72; N(X) 1.42 -1.32 0.13; H(H) 0.38 -1.88 -0.42; H -1.42 -1.78 -0.26; Si -0.85 -0.02 2.25; Si 0.44 2.50 -1.47; Si 0.90 0.18 -2.79; Si 0.67 2.47 1.55; Si 1.47 -1.91 1.82; N -0.71 -0.31 -3.00; Si 2.71 -1.46 -1.18; O 0.21 -3.66 -0.80; O 2.68 -1.19 2.65; Si -1.35 -1.74 -3.66; Si 1.72 -3.95 -0.20; N 1.83 -3.60 1.50; O 4.16 -0.82 -0.80; N 2.93 -3.16 -1.12; O -0.53 -3.09 -3.24; Si -0.81 -4.12 -1.99", "rates": {"25 °C": {"log10_prefactor_per_s": 14.0, "log10_rate_once_there_per_s": -27.2, "log10_rate_at_1_bar_per_s": -29.9, "its_range_over_the_methods": [-34.3, -29.6], "free_energy_of_reaction_eV": 1.7}, "400 °C": {"log10_prefactor_per_s": 12.9, "log10_rate_once_there_per_s": -5.4, "log10_rate_at_1_bar_per_s": -10.8, "its_range_over_the_methods": [-12.7, -10.6], "free_energy_of_reaction_eV": 2.34}, "900 °C": {"log10_prefactor_per_s": 12.5, "log10_rate_once_there_per_s": 2.1, "log10_rate_at_1_bar_per_s": -4.1, "its_range_over_the_methods": [-5.2, -4.0], "free_energy_of_reaction_eV": 3.16}}}}, {"cell": 2, "atoms_M_and_X": [93, 13], "chosen_for": "a low top", "outcome": "The path has one saddle. The barrier counts from another minimum of the molecule's, which lies 0.20 eV under the path's start. The products' lowest form is 0.50 eV under the path's own end.", "over_the_free_gas_and_the_bare_film_eV": {"before the top": {"r²SCAN+rVV10": -0.47, "r²SCAN": -0.22, "rev-vdW-DF2": -0.37, "PBE0-D3(BJ)": -0.41}, "top": {"r²SCAN+rVV10": -0.06, "r²SCAN": 0.17, "rev-vdW-DF2": 0.13, "PBE0-D3(BJ)": -0.03}, "products": {"r²SCAN+rVV10": -1.2, "r²SCAN": -0.97, "rev-vdW-DF2": -0.9, "PBE0-D3(BJ)": -1.19}}, "barrier_eV": {"r²SCAN+rVV10": 0.41, "r²SCAN": 0.4, "rev-vdW-DF2": 0.5, "PBE0-D3(BJ)": 0.38}, "r²SCAN+rVV10": {"zero-point_energies_to_add_eV": {"before the top": 0.11, "top": 0.01, "products": 0.13}, "top's_imaginary_wavenumber_with_the_rest_of_the_film_held_per_cm": 489, "bare_film": {"M's_neighbours_Å": "N 1.74, N 1.76, N 1.77, N 1.79", "X's_neighbours_Å": "Si 1.71, Si 1.73, Si 1.79", "angles_at_X_from_M_degrees": [93, 156], "distances_Å": {"M–X": 1.79}, "Bader_charges": {"M": 3.08, "X": -2.3}, "gap_at_Γ_eV": {"r²SCAN+rVV10": 3.6, "PBE0-D3(BJ)": 5.38}}, "before the top": {"distances_Å": {"M–X": 1.79, "M–Y": 3.3, "Y–H": 0.97, "X–H": 3.57}, "Bader_charges": {"M": 3.08, "X": -2.3, "Y": -1.3, "H": 0.65}, "Y's_neighbours_Å": "H 0.97, H 0.97", "gap_at_Γ_eV": {"r²SCAN+rVV10": 3.68, "PBE0-D3(BJ)": 5.46}}, "top": {"distances_Å": {"M–X": 2.19, "M–Y": 1.8, "Y–H": 1.08, "X–H": 1.44}, "Bader_charges": {"M": 3.11, "X": -2.2, "Y": -1.42, "H": 0.62}, "gap_at_Γ_eV": {"r²SCAN+rVV10": 3.68, "PBE0-D3(BJ)": 5.46}}, "products": {"distances_Å": {"M–X": 2.68, "M–Y": 1.64, "Y–H": 3.41, "X–H": 1.03}, "Bader_charges": {"M": 3.12, "X": -1.99, "Y": -1.47, "H": 0.45}, "Y's_neighbours_Å": "H 0.96, Si 1.64", "gap_at_Γ_eV": {"r²SCAN+rVV10": 3.68, "PBE0-D3(BJ)": 5.47}}, "atoms_about_M_at_the_top_Å": "Si(M) 0.00 0.00 0.00; N -1.00 0.98 -1.03; N 0.48 0.22 1.68; N -0.94 -1.37 0.61; O(Y) 1.15 -1.07 -0.89; H(H) 1.61 -0.21 -1.35; N(X) 1.41 1.21 -1.16; Si -0.16 -1.35 2.16; H 1.10 -1.90 -1.43; Si 0.15 1.60 -2.20; Si 2.92 1.72 -1.62; O 0.17 3.19 -2.42; N 3.93 1.62 -0.29; O 3.20 0.75 -2.90; O 1.65 -3.34 -2.32; O 3.80 -2.31 -1.46", "rates": {"25 °C": {"log10_prefactor_per_s": 14.0, "log10_rate_once_there_per_s": 7.0, "log10_rate_at_1_bar_per_s": 5.8, "its_range_over_the_methods": [1.9, 5.8], "free_energy_of_reaction_eV": -0.62}, "400 °C": {"log10_prefactor_per_s": 13.0, "log10_rate_once_there_per_s": 9.9, "log10_rate_at_1_bar_per_s": 5.2, "its_range_over_the_methods": [3.4, 5.2], "free_energy_of_reaction_eV": 0.0}, "900 °C": {"log10_prefactor_per_s": 12.7, "log10_rate_once_there_per_s": 10.9, "log10_rate_at_1_bar_per_s": 5.1, "its_range_over_the_methods": [4.1, 5.1], "free_energy_of_reaction_eV": 0.78}}}}, {"cell": 2, "atoms_M_and_X": [105, 44], "chosen_for": "a low top", "outcome": "The path has one saddle. With the rest of the film held, the reacting atoms have no unstable vibration at the top, so their softest stands in for it, and any rate is rougher.", "over_the_free_gas_and_the_bare_film_eV": {"before the top": {"r²SCAN+rVV10": -0.09, "r²SCAN": 0.15, "rev-vdW-DF2": 0.15, "PBE0-D3(BJ)": -0.08}, "top": {"r²SCAN+rVV10": 0.03, "r²SCAN": 0.25, "rev-vdW-DF2": 0.31, "PBE0-D3(BJ)": 0.02}, "products": {"r²SCAN+rVV10": -1.4, "r²SCAN": -1.18, "rev-vdW-DF2": -0.99, "PBE0-D3(BJ)": -1.43}}, "barrier_eV": {"r²SCAN+rVV10": 0.11, "r²SCAN": 0.11, "rev-vdW-DF2": 0.16, "PBE0-D3(BJ)": 0.1}, "r²SCAN+rVV10": {"zero-point_energies_to_add_eV": {"before the top": 0.08, "top": 0.09, "products": 0.17}, "bare_film": {"M's_neighbours_Å": "N 1.72, N 1.76, N 1.83, N 1.88", "X's_neighbours_Å": "Si 1.74, Si 1.79, Si 1.88", "angles_at_X_from_M_degrees": [89, 156], "distances_Å": {"M–X": 1.88}, "Bader_charges": {"M": 3.02, "X": -2.24}, "gap_at_Γ_eV": {"r²SCAN+rVV10": 3.6, "PBE0-D3(BJ)": 5.38}}, "before the top": {"distances_Å": {"M–X": 1.93, "M–Y": 1.78, "Y–H": 0.98, "X–H": 2.47}, "Bader_charges": {"M": 3.1, "X": -2.26, "Y": -1.45, "H": 0.68}, "Y's_neighbours_Å": "H 0.98, H 1.12, Si 1.78", "gap_at_Γ_eV": {"r²SCAN+rVV10": 3.85, "PBE0-D3(BJ)": 5.65}}, "top": {"distances_Å": {"M–X": 2.35, "M–Y": 1.7, "Y–H": 0.97, "X–H": 2.15}, "Bader_charges": {"M": 3.09, "X": -2.23, "Y": -1.46, "H": 0.67}, "other_bonds_changed": {"made": {"N–H": 1}, "parted": {"O(Y)–H": 1}}, "gap_at_Γ_eV": {"r²SCAN+rVV10": 3.85, "PBE0-D3(BJ)": 5.63}}, "products": {"distances_Å": {"M–X": 3.01, "M–Y": 1.64, "Y–H": 1.79, "X–H": 1.02}, "Bader_charges": {"M": 3.11, "X": -2.04, "Y": -1.45, "H": 0.49}, "Y's_neighbours_Å": "H 0.97, Si 1.64", "gap_at_Γ_eV": {"r²SCAN+rVV10": 3.88, "PBE0-D3(BJ)": 5.67}}, "atoms_about_M_at_the_top_Å": "Si(M) 0.00 0.00 0.00; O(Y) -1.60 0.30 0.50; N 1.35 -1.10 0.01; N 0.62 1.52 0.73; N -0.43 0.27 -1.77; H(H) -1.76 0.09 1.43; N(X) -0.49 -1.63 1.62; H -2.66 0.65 -0.26; Si 0.92 -2.36 1.11; Si -0.43 2.88 0.38; Si 1.54 1.31 2.19; Si -1.66 1.50 -2.05; O 1.37 -0.11 3.02; O -2.74 -1.97 -0.69; N -3.17 0.84 -1.23; O -1.42 2.83 1.66; Si -1.66 -2.33 2.56; O 0.83 -3.78 0.28; N 2.04 -2.70 2.43; O -3.28 0.92 2.56; Si -2.68 2.45 2.58; O -3.00 -1.52 3.11; N -2.54 -3.53 1.62; N -0.87 -3.11 3.99; Si -3.69 -0.20 3.70", "rates": {"25 °C": {"log10_prefactor_per_s": 12.5, "log10_rate_once_there_per_s": 10.6, "log10_rate_at_1_bar_per_s": 3.0, "its_range_over_the_methods": [-1.9, 3.1], "free_energy_of_reaction_eV": -0.77}, "400 °C": {"log10_prefactor_per_s": 12.8, "log10_rate_once_there_per_s": 11.9, "log10_rate_at_1_bar_per_s": 3.5, "its_range_over_the_methods": [1.4, 3.6], "free_energy_of_reaction_eV": -0.13}, "900 °C": {"log10_prefactor_per_s": 12.9, "log10_rate_once_there_per_s": 12.4, "log10_rate_at_1_bar_per_s": 3.9, "its_range_over_the_methods": [2.6, 3.9], "free_energy_of_reaction_eV": 0.7}}}}, {"cell": 3, "atoms_M_and_X": [84, 3], "chosen_for": "being typical", "outcome": "The path has one saddle. The barrier counts from another minimum of the molecule's, which lies 0.90 eV under the path's start. The molecule rests on another atom than M, and the barrier includes its move from there, where it may split more easily.", "over_the_free_gas_and_the_bare_film_eV": {"before the top": {"r²SCAN+rVV10": 0.02, "r²SCAN": 0.3, "rev-vdW-DF2": 0.11, "PBE0-D3(BJ)": 0.04}, "top": {"r²SCAN+rVV10": 2.36, "r²SCAN": 2.61, "rev-vdW-DF2": 2.6, "PBE0-D3(BJ)": 2.29}, "products": {"r²SCAN+rVV10": 0.77, "r²SCAN": 1.02, "rev-vdW-DF2": 1.06, "PBE0-D3(BJ)": 0.75}}, "barrier_eV": {"r²SCAN+rVV10": 2.34, "r²SCAN": 2.31, "rev-vdW-DF2": 2.49, "PBE0-D3(BJ)": 2.25}, "r²SCAN+rVV10": {"zero-point_energies_to_add_eV": {"before the top": 0.15, "top": 0.09, "products": 0.16}, "top's_imaginary_wavenumber_with_the_rest_of_the_film_held_per_cm": 691, "bare_film": {"M's_neighbours_Å": "N 1.68, N 1.75, N 1.75, N 1.75", "X's_neighbours_Å": "Si 1.71, Si 1.73, Si 1.75", "angles_at_X_from_M_degrees": [90, 151], "distances_Å": {"M–X": 1.75}, "Bader_charges": {"M": 3.11, "X": -2.29}, "gap_at_Γ_eV": {"r²SCAN+rVV10": 3.21, "PBE0-D3(BJ)": 4.96}}, "before the top": {"distances_Å": {"M–X": 1.75, "M–Y": 3.82, "Y–H": 0.98, "X–H": 3.13}, "Bader_charges": {"M": 3.11, "X": -2.29, "Y": -1.39, "H": 0.66}, "Y's_neighbours_Å": "H 0.98, H 0.99, Si 1.93", "other_bonds_changed": {"made": {"Si–O(Y)": 1}}, "gap_at_Γ_eV": {"r²SCAN+rVV10": 3.21, "PBE0-D3(BJ)": 4.95}}, "top": {"distances_Å": {"M–X": 2.74, "M–Y": 1.72, "Y–H": 1.0, "X–H": 1.71}, "Bader_charges": {"M": 3.14, "X": -2.25, "Y": -1.44, "H": 0.66}, "gap_at_Γ_eV": {"r²SCAN+rVV10": 3.29, "PBE0-D3(BJ)": 5.04}}, "products": {"distances_Å": {"M–X": 2.84, "M–Y": 1.62, "Y–H": 2.47, "X–H": 1.02}, "Bader_charges": {"M": 3.15, "X": -1.99, "Y": -1.46, "H": 0.44}, "Y's_neighbours_Å": "H 0.96, Si 1.62", "gap_at_Γ_eV": {"r²SCAN+rVV10": 3.29, "PBE0-D3(BJ)": 5.04}}, "atoms_about_M_at_the_top_Å": "Si(M) 0.00 0.00 0.00; N -1.22 0.48 1.01; N 0.46 1.21 -1.10; O(Y) 1.40 0.21 0.99; N -0.55 -1.50 -0.67; H(H) 1.82 -0.69 0.99; H 1.04 0.20 1.95; N(X) 0.95 -2.06 1.54; Si -2.62 0.88 0.07; Si 0.05 -2.75 0.40; O 0.69 2.51 1.07; Si 1.40 2.47 -0.39; Si 0.23 1.04 -2.74; O 2.75 -1.18 -1.37; O 0.60 0.12 3.35; O 2.91 1.91 -0.42; Si 2.37 -2.22 2.33; N -1.22 -3.58 1.32; N 3.59 -1.23 1.51; N 0.65 -4.08 -0.52; Si 4.00 -1.29 -0.27; N 2.13 -1.99 4.06; O 2.82 -3.77 2.11", "rates": {"25 °C": {"log10_prefactor_per_s": 13.6, "log10_rate_once_there_per_s": -25.9, "log10_rate_at_1_bar_per_s": -36.5, "its_range_over_the_methods": [-40.7, -35.4], "free_energy_of_reaction_eV": 1.39}, "400 °C": {"log10_prefactor_per_s": 13.2, "log10_rate_once_there_per_s": -4.3, "log10_rate_at_1_bar_per_s": -13.9, "its_range_over_the_methods": [-15.7, -13.4], "free_energy_of_reaction_eV": 2.04}, "900 °C": {"log10_prefactor_per_s": 13.1, "log10_rate_once_there_per_s": 3.0, "log10_rate_at_1_bar_per_s": -6.1, "its_range_over_the_methods": [-7.1, -5.8], "free_energy_of_reaction_eV": 2.87}}}}, {"cell": 3, "atoms_M_and_X": [93, 5], "chosen_for": "low products", "outcome": "The path has 2 saddles. The barrier counts from another minimum of the molecule's, which lies 0.24 eV under the path's start. The products' lowest form is 0.14 eV under the path's own end.", "over_the_free_gas_and_the_bare_film_eV": {"before the top": {"r²SCAN+rVV10": -0.51, "r²SCAN": -0.25, "rev-vdW-DF2": -0.4, "PBE0-D3(BJ)": -0.44}, "top": {"r²SCAN+rVV10": 0.63, "r²SCAN": 0.89, "rev-vdW-DF2": 0.78, "PBE0-D3(BJ)": 0.7}, "products": {"r²SCAN+rVV10": -1.98, "r²SCAN": -1.75, "rev-vdW-DF2": -1.6, "PBE0-D3(BJ)": -1.98}}, "barrier_eV": {"r²SCAN+rVV10": 1.14, "r²SCAN": 1.14, "rev-vdW-DF2": 1.18, "PBE0-D3(BJ)": 1.13}, "r²SCAN+rVV10": {"zero-point_energies_to_add_eV": {"before the top": 0.1, "top": 0.04, "products": 0.15}, "top's_imaginary_wavenumber_with_the_rest_of_the_film_held_per_cm": 587, "each_step's_start,_saddle_and_end_over_the_path's_start,_at_the_search's_settings,_eV": [[0.0, 0.18, 0.06], [0.22, 0.87, -1.58]], "bare_film": {"M's_neighbours_Å": "O 1.61, N 1.73, N 1.74, N 1.87", "X's_neighbours_Å": "Si 1.71, Si 1.72, Si 1.87", "angles_at_X_from_M_degrees": [89, 153], "distances_Å": {"M–X": 1.87}, "Bader_charges": {"M": 3.1, "X": -2.27}, "gap_at_Γ_eV": {"r²SCAN+rVV10": 3.21, "PBE0-D3(BJ)": 4.96}}, "before the top": {"distances_Å": {"M–X": 1.87, "M–Y": 4.05, "Y–H": 0.98, "X–H": 5.08}, "Bader_charges": {"M": 3.1, "X": -2.27, "Y": -1.27, "H": 0.64}, "Y's_neighbours_Å": "H 0.97, H 0.98", "gap_at_Γ_eV": {"r²SCAN+rVV10": 3.19, "PBE0-D3(BJ)": 4.93}}, "top": {"distances_Å": {"M–X": 2.66, "M–Y": 1.82, "Y–H": 1.11, "X–H": 1.63}, "Bader_charges": {"M": 3.13, "X": -2.18, "Y": -1.37, "H": 0.6}, "gap_at_Γ_eV": {"r²SCAN+rVV10": 3.35, "PBE0-D3(BJ)": 5.11}}, "products": {"distances_Å": {"M–X": 3.17, "M–Y": 1.63, "Y–H": 3.42, "X–H": 1.01}, "Bader_charges": {"M": 3.17, "X": -2.02, "Y": -1.48, "H": 0.47}, "Y's_neighbours_Å": "H 0.97, Si 1.63", "gap_at_Γ_eV": {"r²SCAN+rVV10": 3.33, "PBE0-D3(BJ)": 5.08}}, "atoms_about_M_at_the_top_Å": "Si(M) 0.00 0.00 0.00; O 0.53 -1.36 -0.75; N 1.25 1.03 -0.53; N -0.75 0.44 1.51; O(Y) -1.63 -0.32 -0.74; H(H) -1.69 -1.26 -0.15; H -2.38 0.26 -0.54; N(X) -1.12 -2.16 1.08; Si -1.67 -0.96 2.05; Si 1.31 1.35 -2.25; Si 2.86 0.65 0.25; Si -0.09 -2.29 -1.93; O -1.08 -1.44 -2.93; N -3.36 -0.87 1.58; O -0.80 -3.54 -1.25; Si -0.43 -3.58 1.59; O 1.15 -3.84 1.37; Si -4.27 -2.04 0.64; N -4.13 -2.32 -1.09; O -0.68 -3.68 3.19; N -1.11 -5.02 0.97", "rates": {"25 °C": {"log10_prefactor_per_s": 13.1, "log10_rate_once_there_per_s": -6.1, "log10_rate_at_1_bar_per_s": -6.6, "its_range_over_the_methods": [-10.9, -6.6], "free_energy_of_reaction_eV": -1.38}, "400 °C": {"log10_prefactor_per_s": 12.4, "log10_rate_once_there_per_s": 3.9, "log10_rate_at_1_bar_per_s": -0.4, "its_range_over_the_methods": [-2.4, -0.4], "free_energy_of_reaction_eV": -0.73}, "900 °C": {"log10_prefactor_per_s": 12.1, "log10_rate_once_there_per_s": 7.2, "log10_rate_at_1_bar_per_s": 1.7, "its_range_over_the_methods": [0.6, 1.7], "free_energy_of_reaction_eV": 0.09}}}, "doubts": ["Some of these results are doubtful; see the notes after them."], "notes_on_the_results": {"doubts": ["The path's stretches weren't all joined by saddles' own descents, so it may have a further hump."]}}], "run_times": ["r²SCAN+rVV10 relaxation of the film alone, in VASP, 3 runs (110 atoms): 224 to 251 s each on 16 vCPUs (AMD EPYC, Intel Xeon).", "a search for the reaction's paths with the learned potential PET-MAD and D3(BJ), 3 runs (113 atoms): 3,504 to 6,311 s each on 8 vCPUs (AMD EPYC, Intel Xeon).", "r²SCAN+rVV10 search for the saddle and its two sides, in VASP, with the learned potential PET-MAD choosing the steps, 6 runs (113 atoms): 960 to 2,372 s each on 16 vCPUs (AMD EPYC, Intel Xeon).", "r²SCAN+rVV10 relaxation of the products, in VASP, with the learned potential PET-MAD choosing the steps, 6 runs (113 atoms): 141 to 200 s each on 16 vCPUs (AMD EPYC, Intel Xeon).", "single points in r²SCAN+rVV10, then rev-vdW-DF2, then r²SCAN, then PBE0-D3(BJ), in VASP, 22 runs (3 to 113 atoms): 158 to 2,618 s each on 16 vCPUs (AMD EPYC, Intel Xeon).", "r²SCAN+rVV10 vibrations of the reacting atoms, by finite differences, in VASP, 24 runs (110 to 113 atoms): 477 to 2,060 s each on 16 vCPUs (AMD EPYC, Intel Xeon).", "r²SCAN+rVV10 single points with no spin, opposed spins and as a triplet, in VASP, 12 runs (113 atoms): 326 to 979 s each on 16 vCPUs (AMD EPYC, Intel Xeon).", "r²SCAN+rVV10 relaxation of the film once the gas is taken out, in VASP, with the learned potential PET-MAD choosing the steps, 6 runs (110 atoms): 202 to 392 s each on 16 vCPUs (AMD EPYC).", "r²SCAN+rVV10 relaxation and vibrations of the free gas, in VASP (3 atoms): 507 s on 16 vCPUs (Intel Xeon)."]}